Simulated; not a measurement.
{"formula": "NaNi2H3S2O10", "space_group": "C2/m", "property": "electric field gradients and quadrupole couplings", "method": {"name": "r²SCAN+U (U = 2.4 eV on Ni)", "program": "our DFT code", "known_error": "In our tests on 74 crystals, none a known magnet or with a U, 83 quadrupole couplings lay typically 10% from the measured ones, but small ones can be far off, and in four salts with nearly degenerate d orbitals Fe's Mössbauer splittings were mostly 1.6 to 3 times too large."}, "notes": ["The gradients are for atoms at rest. Vzz is the tensor's principal value of largest size. A coupling is the size of eQVzz/h, for the isotope's tabulated quadrupole moment Q (Stone, IAEA, INDC(NDS)-0833, 2021). A site's number counts its element's sites in the structure's order.", "The gradient at Ni is less sure than the known error says. In our repeats of gradients over 0.3 × 10²¹ V/m² that passed our other checks, our DFT code's and VASP's sizes differed by over a quarter at 17 of 48 sites of Ni and 12 of 44 of Ir, against 4% of all others.", "The gradients are those of the magnetic state, whose order, uneven filling of the orbitals or slight distortion can give a site a gradient or an asymmetry that the structure's symmetry forbids. Where it makes a site's atoms differ, the largest is given. An NQR line leaves out the hyperfine field of that order, which would split it.", "Our tests had no ²H. Where water or a CH₃, NH₃ or NH₄ group turns, a measured coupling is an average, and can be far smaller.", "The remaining notes are on the crystal's structure and ground state.", "In our tests on oxides of divalent Mn or Ni, the gap in r²SCAN with a U was mostly too narrow, by up to 1.8 eV.", "r²SCAN+U can choose the wrong magnetic order, or give one to a crystal that really has none."], "caution": "Some of these results are doubtful; see the notes after them.", "values": {"sites": {"Na": {"Vzz_1e21_V_per_m2": -1.03, "asymmetry": 0.51, "Vzz_axis": "towards a neighbouring O", "isotope": "23Na", "quadrupole_coupling_size_MHz": 2.6, "highest_NQR_line_MHz": 1.35}, "Ni": {"Vzz_1e21_V_per_m2": -7.94, "asymmetry": 0.47, "isotope": "61Ni", "quadrupole_coupling_size_MHz": 31.1, "highest_NQR_line_MHz": 16.1}, "H1": {"Vzz_1e21_V_per_m2": 0.39, "asymmetry": 0.63, "isotope": "2H", "quadrupole_coupling_size_MHz": 0.027, "highest_NQR_line_MHz": 0.024}, "H2": {"Vzz_1e21_V_per_m2": 3.64, "asymmetry": 0.02, "isotope": "2H", "quadrupole_coupling_size_MHz": 0.251, "highest_NQR_line_MHz": 0.19}, "S": {"Vzz_1e21_V_per_m2": -2.42, "asymmetry": 0.94, "isotope": "33S", "quadrupole_coupling_size_MHz": 4.06, "highest_NQR_line_MHz": 2.31}, "O1": {"Vzz_1e21_V_per_m2": 8.91, "asymmetry": 0.25, "isotope": "17O", "quadrupole_coupling_size_MHz": 5.51, "highest_NQR_line_MHz": 1.63}, "O2": {"Vzz_1e21_V_per_m2": 13.5, "asymmetry": 0.04, "isotope": "17O", "quadrupole_coupling_size_MHz": 8.38, "highest_NQR_line_MHz": 2.51}, "O3": {"Vzz_1e21_V_per_m2": 14.6, "asymmetry": 0.37, "isotope": "17O", "quadrupole_coupling_size_MHz": 9.05, "highest_NQR_line_MHz": 2.65}, "O4": {"Vzz_1e21_V_per_m2": 14.2, "asymmetry": 0.21, "isotope": "17O", "quadrupole_coupling_size_MHz": 8.78, "highest_NQR_line_MHz": 2.61}}}, "structure": {"cell": {"a": 8.59, "b": 6.171, "c": 7.33, "beta": 114.88}, "sites": [["Na", "2a", 0, 0, 0], ["Ni", "4f", 0.25, 0.25, 0.5], ["H", "2c", 0, 0, 0.5], ["H", "4i", 0.1904, 0, 0.7316], ["S", "4i", 0.4085, 0, 0.2078], ["O", "4i", 0.1528, 0, 0.5863], ["O", "4i", 0.2798, 0, 1.0011], ["O", "4i", 0.3138, 0, 0.3428], ["O", "8j", 0.0165, 0.3024, 0.2516]], "relaxed_in": "r²SCAN+U (U = 2.4 eV on Ni)", "starting_structure": "a calculated one from the Materials Project"}, "ground_state": {"method": "r²SCAN+U", "program": "our DFT code", "energy_above_hull_meV_per_atom": 0, "magnetic_order": "ferromagnetic", "kind_of_order_is_decided_in_this_method": false}, "notes_on_the_results": {"notes": ["Where the asymmetry is near 1, Vzz's sign and axis say little.", "The remaining notes are on the crystal's structure and ground state.", "The magnetic order is undecided, since the lowest states are too close to rank with confidence.", "The gap depends on the order: in r²SCAN+U and on the same k-points, another state, with opposed spins and no net moment, has a gap that is 0.17 eV wider."]}, "run_times": {"this_property": ["Our DFT code, r²SCAN+U single point with electric field gradients (18 atoms, 240 k-points, spin-polarised): 15 s on 16 vCPUs (AMD EPYC)."]}}